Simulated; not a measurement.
{"formula": "Ba2RhIr", "space_group": "Amm2", "property": "Bader charges", "method": {"name": "r²SCAN, with Bader's analysis of the density", "program": "our DFT code", "known_error": "In our tests on over 100 crystals, our DFT code's and VASP's mean charges of an element differed by 0.01 e in the median, and by about 0.3 e at most, in perchlorates, where our DFT code's match a calculation with all the electrons."}, "notes": ["A Bader charge is not an oxidation state: in a salt it's usually smaller, and in an alloy it also counts how the atoms share the space.", "Our own script averages the atoms' charges, and gives any maximum of the density on a bond between two like atoms of a non-metal or metalloid to those atoms.", "Electrons between the atoms, as in an electride, count as an atom's unless the density has a maximum there.", "The values leave out spin–orbit coupling."], "caution": "The crystal's structure or ground state is in some doubt; see the notes after the results.", "values": {"mean_charges_e": {"Ba": 1.15, "Rh": -1.02, "Ir": -1.29}, "mean_basin_volumes_Å3": {"Ba": 29.7, "Rh": 29.9, "Ir": 33.3}}, "structure": {"cell": {"a": 4.628, "b": 4.932, "c": 10.747}, "sites": [["Ba", "2a", 0, 0, 0], ["Ba", "2b", 0.5, 0, 0.2937], ["Rh", "2a", 0, 0, 0.6789], ["Ir", "2b", 0.5, 0, 0.6105]], "relaxed_in": "r²SCAN", "starting_structure": "a calculated one from the Alexandria database"}, "ground_state": {"method": "r²SCAN", "program": "our DFT code", "energy_above_hull_meV_per_atom": 33, "magnetic_order": "none"}, "notes_on_the_results": {"notes": ["The remaining notes are on the crystal's structure and ground state.", "Another structure of this formula, one from Alexandria in space group R3m, lies 13 meV per atom below the crystal."]}, "run_times": {"this_property": ["Our DFT code, r²SCAN single point with Bader charges (4 atoms, 1,760 k-points): 93 s on 4 vCPUs (Intel Xeon)."]}}